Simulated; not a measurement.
{"formula": "CaBi5", "space_group": "Cmmm", "property": "Bader charges", "method": {"name": "r²SCAN+rVV10, with Bader's analysis of the density", "program": "our DFT code", "known_error": "In our tests on over 100 crystals, our DFT code's and VASP's mean charges of an element differed by 0.01 e in the median, and by about 0.3 e at most, in perchlorates, where our DFT code's match a calculation with all the electrons."}, "notes": ["Sites are numbered by element in the order of the structure's list, and are given only where an element's atoms differ by 0.05 e or more.", "A Bader charge is not an oxidation state: in a salt it's usually smaller, and in an alloy it also counts how the atoms share the space.", "Our own script averages the atoms' charges, and gives any maximum of the density on a bond between two like atoms of a non-metal or metalloid to those atoms.", "Electrons between the atoms, as in an electride, count as an atom's unless the density has a maximum there.", "The values leave out spin–orbit coupling."], "values": {"mean_charges_e": {"Ca": 1.36, "Bi": -0.27}, "charges_of_unlike_sites_e": {"Bi1": -0.67, "Bi2": -0.3, "Bi3": -0.04}, "mean_basin_volumes_Å3": {"Ca": 15.4, "Bi": 33.9}}, "structure": {"cell": {"a": 4.836, "b": 16.809, "c": 4.552}, "sites": [["Ca", "2a", 0, 0, 0], ["Bi", "2c", 0.5, 0, 0.5], ["Bi", "4i", 0, 0.3518, 0], ["Bi", "4j", 0, 0.18, 0.5]], "relaxed_in": "r²SCAN+rVV10", "starting_structure": "a calculated one from the Alexandria database"}, "ground_state": {"method": "r²SCAN+rVV10", "program": "our DFT code", "energy_above_hull_meV_per_atom": 105, "magnetic_order": "none"}, "run_times": {"this_property": ["Our DFT code, r²SCAN+rVV10 single point with Bader charges (6 atoms, 480 k-points): 26 s on 4 vCPUs (AMD EPYC)."]}}